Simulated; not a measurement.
{"formula": "TaNi3Se4", "space_group": "P-43m", "property": "magnetic moments under pressure", "method": {"name": "r²SCAN, from cells of slightly less and more volume with the shape and atoms relaxed, at 0 K", "program": "dft", "known_error": "In our tests of r²SCAN on three strongly magnetic metals, the net moment's fall with pressure was within 12% of the measured one in two of them, but three times too small in YFe₂, and in 29 crystals whose d ln m/d ln V was 1 or more, another meta-GGA found no magnetic order in half, and typically differed by a factor of two in the rest."}, "notes": ["The values leave out spin–orbit coupling.", "The remaining notes are on the crystal's structure and ground state.", "Without a U, r²SCAN can turn an insulating sulfide or selenide with moments into a metal, as r²SCAN did GaV₄S₈ in our tests, though most such metals had no gap in HSE06 either.", "r²SCAN can give a metal moments that are too large, or that the real one lacks, and can choose the wrong order."], "structure": {"cell": {"a": 5.518}, "sites": [["Ni", "3c", 0, 0.5, 0.5], ["Ta", "1b", 0.5, 0.5, 0.5], ["Se", "4e", 0.2444, 0.2444, 0.2444]], "relaxed_in": "r²SCAN", "starting_structure": "a calculated one from the Alexandria database"}, "values": {"log_moment_slope_with_log_volume": 0.17, "hydrostatic_bulk_modulus_GPa": 45.2}, "ground_state": {"method": "r²SCAN", "program": "dft", "energy_above_hull_meV_per_atom": 61, "magnetic_order": "ferromagnetic"}, "notes_on_the_results": {"notes": ["With 2% less and more volume (steps of 0.02 in ln V), and the shape and atoms relaxed, in the same magnetic order, the pressure changes by +0.95 and −0.86 GPa, which is a bulk modulus of 45.2 GPa.", "The integral of the spin density's size, which is 0.40 μB per atom, changes by −0.37% when squeezed and by +0.33% when stretched, so d ln m/d ln V is 0.17. The net moment changes by −0.002 and 0.000 μB per formula unit."]}, "run_times": {"this_property": ["r²SCAN relaxation in a fixed cell, 3 runs (8 atoms, 256 k-points, spin-polarised): from 10 s to 19 s (both of those: 3 steps) on 16 vCPUs, summing to 46 s."]}}